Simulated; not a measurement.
{"formula": "CeY3S6", "space_group": "P2_1/m", "property": "altermagnetism and spin splitting", "method": {"name": "r²SCAN", "program": "dft", "known_error": "Its classing of a given order agreed with a second analysis for all 137 antiferromagnets in our tests, so it is as sure as the calculated order and structure."}, "notes": ["These values belong to the calculated collinear order, which may well not be the real one, and another order would have others.", "The remaining notes are on the crystal's structure and ground state.", "r²SCAN leaves the 4f electron of trivalent Ce at the Fermi level, which can make an insulator a metal. A partly filled 4f shell has several states in r²SCAN, and a calculation can end in one that is up to 0.1 eV per atom above the lowest.", "Beside the open 4f shell of trivalent Ce, Eu or Yb, the gap in r²SCAN usually opens at the 4f levels, and was 4 to 8 times too narrow in our tests on five oxides.", "r²SCAN can choose the wrong magnetic order, or give one to a crystal that really has none."], "caution": "The crystal's structure or ground state is in some doubt; see the notes after the results.", "structure": {"cell": {"a": 11.098, "b": 4.008, "c": 11.361, "beta": 108.73}, "sites": [["Ce", "2e", 0.0487, 0.25, 0.1936], ["Y", "2e", 0.1611, 0.25, 0.5865], ["Y", "2e", 0.4408, 0.25, 0.3328], ["Y", "2e", 0.6797, 0.25, 0.0017], ["S", "2e", 0.1177, 0.25, 0.9627], ["S", "2e", 0.395, 0.25, 0.5589], ["S", "2e", 0.4775, 0.25, 0.1114], ["S", "2e", 0.7347, 0.25, 0.7721], ["S", "2e", 0.8046, 0.25, 0.2511], ["S", "2e", 0.9178, 0.25, 0.5935]], "relaxed_in": "r²SCAN", "starting_structure": "a calculated one from the Materials Project"}, "values": {"is_altermagnet": false, "largest_spin_moment_within_a_sphere_μB": 0.99}, "ground_state": {"method": "r²SCAN", "program": "dft", "energy_above_hull_meV_per_atom": 0, "magnetic_order": "antiferromagnetic", "kind_of_order_is_decided_in_this_method": false}, "notes_on_the_results": {"notes": ["In the calculated order, spins are opposed in all of the Ce–Ce pairs at 4.01 Å and in half at 4.64 Å. The real crystal's pattern can be another.", "It isn't an altermagnet, since a translation takes one spin's atoms to the other's, which makes the two spins' bands the same at every k-point. None of the orders that were searched is one.", "The remaining notes are on the crystal's structure and ground state.", "The magnetic order is undecided, since the lowest states are too close to rank with confidence.", "The gap depends on the order: in r²SCAN and on the same k-points, another state, with a net moment of 1.0 μB per formula unit, has a gap that is 0.09 eV narrower."]}}